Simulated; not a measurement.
{"formula": "La2Pd4CuAl3", "space_group": "P-4m2", "property": "plasma frequency and Fermi velocity", "method": {"name": "r²SCAN", "program": "The DFT code and BoltzTraP2 26.3.1", "known_error": "In our tests on 28 metals, its plasma frequencies missed the measured ones by 13% in the median and were mostly too high, most of all in the magnets Fe and FeSn, at 1.7 and 2.6 times the measured."}, "notes": ["BoltzTraP2 interpolated the bands from 115 irreducible k-points. The sums over the Fermi surface are at 300 K, without spin–orbit coupling. The plasma frequency is Drude's, unscreened. All electrons are taken to have one mean free path λ, which isn't calculated. Correlations that make electrons heavier are left out."], "values": {"plasma_frequency_eV": 4.39, "rms_fermi_velocity_1e5_m_per_s": 4.91, "resistivity_times_mean_free_path_1e-16_ohm_m2": 13.0, "lowest_plasma_frequency_eV": 3.03, "highest_plasma_frequency_eV": 4.93, "resistivity_times_mean_free_path_along_best_axis_1e-16_ohm_m2": 10.1, "resistivity_times_mean_free_path_along_worst_axis_1e-16_ohm_m2": 31.7}, "structure": {"cell": {"a": 4.359, "c": 10.226}, "sites": [["La", "2g", 0, 0.5, 0.255], ["Pd", "1a", 0, 0, 0], ["Pd", "1b", 0.5, 0.5, 0], ["Pd", "2g", 0, 0.5, 0.633], ["Cu", "1c", 0.5, 0.5, 0.5], ["Al", "1d", 0, 0, 0.5], ["Al", "2g", 0, 0.5, 0.8801]], "relaxed_in": "r²SCAN", "starting_structure": "a calculated one from the Alexandria database"}, "ground_state": {"method": "r²SCAN", "program": "dft", "energy_above_hull_meV_per_atom": 36, "magnetic_order": "none"}, "notes_on_the_results": {"notes": ["The plasma frequency is 4.93 eV in the ab plane and 3.03 along c, with a root mean square of 4.39. On their own k-mesh, these sums have 0.60 states per eV and atom at the Fermi level.", "The resistivity times λ is 10.1 × 10⁻¹⁶ Ω m² in the ab plane and 31.7 along c, with a harmonic mean of 13.0."]}, "run_times": {"this_property": ["r²SCAN single point with band energies (10 atoms, 256 k-points, bands at 50 k-points): 37 s on 4 vCPUs (AMD EPYC).", "r²SCAN single point with band energies, 2 runs (10 atoms, 256 k-points): 13 s (bands at 115 k-points) and 21 s (bands at 320 k-points) on 16 vCPUs (AMD EPYC).", "BoltzTraP2, band interpolation and Boltzmann transport, 2 runs (10 atoms, 9 bands): 6 s (50 irreducible k-points) and 6 s (115 irreducible k-points) on 4 vCPUs (AMD EPYC).", "Together these used 12 vCPU-minutes."]}}